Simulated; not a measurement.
{"formula": "BaIn2(P2O7)2", "space_group": "C2/c", "property": "dielectric response", "method": {"name": "r²SCAN perturbation theory, at 0 K", "program": "dft", "known_error": "In our tests against measurements, in r²SCAN, electronic permittivities of main-group and closed-shell compounds were typically 4% too high (65 crystals), and static ones under 20 were 4% off (85, mostly measured at room temperature)."}, "notes": ["The indices and the reflectance, at normal incidence, hold well below the gap and above the vibrations, and the polarisability is by Clausius and Mossotti's relation. A single permittivity is a mean over directions, and the single index and the reflectance follow from the mean electronic permittivity. The principal indices are listed lowest first, and the birefringence is their spread.", "Tensors have x along a and y in the plane of a and b, and a Born tensor is that of the atom at its site's listed position, with a row for each direction of the field. An element's sites are numbered in the structure's order.", "The listed frequencies are harmonic, at Γ and transverse, with each degenerate set given once. Stability away from Γ wasn't calculated.", "The remaining notes are on the crystal's structure and ground state.", "The gap in r²SCAN is typically 20 to 30% too narrow, by our tests."], "values": {"static_permittivity": 9.77, "electronic_permittivity": 2.76, "ionic_permittivity": 7.0, "refractive_index": 1.66, "principal_refractive_indices": [1.654, 1.655, 1.678], "birefringence": 0.024, "reflectance_below_the_gap": 0.062, "electronic_polarisability_Å3_per_formula_unit": 24.9, "static_permittivity_tensor": [[7.24, 0, -0.77], [0, 8.34, 0], [-0.77, 0, 13.7]], "electronic_permittivity_tensor": [[2.81, 0, 0], [0, 2.74, 0], [0, 0, 2.74]], "born_charges_e": [{"site": "Ba", "mean": 2.7, "tensor": [[2.86, -0.17, 0.16], [-0.09, 2.81, -0.1], [0.02, -0.07, 2.43]]}, {"site": "In1", "mean": 3.66, "tensor": [[3.88, 0.21, 0.16], [0.07, 3.72, -0.32], [-0.11, 0.29, 3.38]]}, {"site": "In2", "mean": 3.41, "tensor": [[3.3, 0, -0.45], [0, 3.15, 0], [-0.15, 0, 3.77]]}, {"site": "P1", "mean": 3.47, "tensor": [[3.37, 0.05, 0.24], [0.6, 3.56, -0.22], [-0.1, 0.46, 3.49]]}, {"site": "P2", "mean": 3.56, "tensor": [[3.89, 0.09, -0.12], [0.18, 3.08, -0.21], [0.33, -0.06, 3.71]]}, {"site": "O1", "mean": -1.74, "tensor": [[-1.37, -0.28, -0.03], [-0.43, -2.71, 0.06], [-0.01, -0.12, -1.14]]}, {"site": "O2", "mean": -1.67, "tensor": [[-1.74, -0.31, 0.12], [-0.24, -1.83, 0.4], [0.2, 0.57, -1.45]]}, {"site": "O3", "mean": -1.6, "tensor": [[-1.07, 0.01, 0.17], [-0.07, -1.32, 0.58], [0.31, 0.33, -2.4]]}, {"site": "O4", "mean": -1.76, "tensor": [[-1.58, -0.03, -0.67], [-0.12, -1.23, 0.23], [-0.64, 0.3, -2.46]]}, {"site": "O5", "mean": -1.74, "tensor": [[-2.19, -0.18, 0.93], [-0.18, -1.24, 0.33], [0.71, 0.31, -1.78]]}, {"site": "O6", "mean": -1.63, "tensor": [[-2.19, -0.47, 0.21], [-0.34, -1.53, -0.06], [0.15, -0.01, -1.18]]}, {"site": "O7", "mean": -1.78, "tensor": [[-2.12, -0.79, -0.8], [-0.8, -1.63, -0.37], [-0.82, -0.49, -1.59]]}], "infrared_active_frequencies_cm-1": [27, 42, 73, 76, 80, 82, 98, 100, 107, 119, 128, 135, 140, 142, 153, 164, 165, 174, 180, 185, 187, 187, 214, 222, 235, 252, 282, 282, 294, 299, 328, 340, 356, 361, 402, 402, 420, 422, 492, 500, 503, 513, 527, 532, 562, 573, 581, 586, 611, 614, 735, 744, 936, 943, 1016, 1021, 1054, 1057, 1080, 1085, 1111, 1116, 1139, 1146, 1155, 1218], "permittivity_that_each_adds": [2.3, 0.33, 0.05, 0.08, 0.27, 0.03, 0.09, 0.04, 0.02, 0.14, 0.08, 0.16, 0.0, 0.35, 0.1, 0.42, 0.09, 0.4, 0.17, 0.0, 0.14, 0.01, 0.03, 0.15, 0.04, 0.02, 0.2, 0.12, 0.08, 0.03, 0.04, 0.0, 0.01, 0.03, 0.0, 0.0, 0.01, 0.0, 0.02, 0.03, 0.09, 0.01, 0.07, 0.01, 0.05, 0.01, 0.02, 0.05, 0.02, 0.01, 0.03, 0.0, 0.14, 0.03, 0.0, 0.01, 0.03, 0.01, 0.01, 0.03, 0.07, 0.07, 0.06, 0.08, 0.0, 0.0], "other_optical_frequencies_cm-1": [87, 93, 105, 110, 120, 126, 135, 139, 139, 158, 162, 175, 191, 191, 208, 238, 256, 257, 273, 288, 291, 333, 337, 370, 377, 397, 403, 416, 422, 488, 495, 498, 511, 527, 535, 563, 566, 586, 596, 602, 614, 737, 753, 929, 941, 1016, 1058, 1060, 1075, 1076, 1109, 1116, 1131, 1144, 1204, 1230], "highest_polar_longitudinal_frequency_cm-1": 1243}, "structure": {"cell": {"a": 10.946, "b": 10.685, "c": 9.914, "beta": 103.54}, "sites": [["Ba", "4c", 0.25, 0.25, 0], ["In", "4a", 0, 0, 0], ["In", "4e", 0, 0.4462, 0.25], ["P", "8f", 0.0559, 0.309, 0.5605], ["P", "8f", 0.2245, 0.0449, 0.3002], ["O", "8f", 0.0158, 0.1785, 0.5941], ["O", "8f", 0.0373, 0.402, 0.9017], ["O", "8f", 0.0683, 0.3198, 0.4129], ["O", "8f", 0.1347, 0.0863, 0.1666], ["O", "8f", 0.1637, 0.0143, 0.418], ["O", "8f", 0.187, 0.4386, 0.2143], ["O", "8f", 0.1905, 0.3301, 0.6639]], "relaxed_in": "r²SCAN", "starting_structure": "a calculated one from the Materials Project"}, "ground_state": {"method": "r²SCAN", "program": "dft", "energy_above_hull_meV_per_atom": 0, "magnetic_order": "none"}, "notes_on_the_results": {"notes": ["Of the 7.00 that the ions add to the mean permittivity, 2.30 comes from the vibration at 27 cm⁻¹ (kinetic energy 79% Ba). The polar vibrations' mean frequency, weighted by what each adds and taken over inverse squares, is 45 cm⁻¹.", "The lowest optical vibration's kinetic energy is 79% Ba, and the highest one's 61% O and 39% P.", "The structure's symmetry forbids piezoelectricity."]}, "run_times": {"this_property": ["r²SCAN DFPT Γ-point phonons, permittivity and Born charges with their ground state (42 atoms, 18 k-points, further k-points of its own for the field's response): 2.5 min on 16 vCPUs (AMD EPYC)."]}}